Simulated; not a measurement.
{"formula": "CuPuBr6", "space_group": "C2/m", "property": "relaxed structure and formation energy", "method": {"name": "r²SCAN+rVV10", "program": "dft", "known_error": "On compounds of Pa to Cm in our tests, with or without rVV10, it missed over 50 measured formation enthalpies by 0.07 to 0.08 eV per atom and 147 volumes by 2.2% on average."}, "notes": ["A learned potential took the relaxation's first steps, and DFT finished it. No distortion of lower symmetry was looked for, except any that an order of spins or orbitals brings, so the crystal may be unstable against one.", "The values with spin–orbit coupling rest on a further run, with no atom moved and the spins started along c. All the others leave it out. With Pa to Cm we haven't tested the coupling's effect on the formation energy against measurement, and it can differ much between functionals and between programs.", "The hull is built from a list of measured and predicted phases of these elements, in the same method. Most of those were relaxed by a learned potential and then loosely by DFT, which in a few left the potential's cell as it was.", "In our tests the cohesive energies of 22 transition metals missed by 0.4 eV per atom on average, and a compound carries its elements' errors in proportion.", "In our tests the cohesive energies of Th to Cm missed by up to 1 eV per atom.", "The density takes Pu's mass number as 244.", "A label such as Br1 counts that element's sites, in the structure's order.", "The formation energy is relative to fcc Cu, distorted δ-Pu (not its usual form, antiferromagnetic in r²SCAN+rVV10, unlike the real metal) and solid Br₂.", "Our list of phases has no other structure of this formula, so none was compared.", "r²SCAN binds monovalent Cu in halides too weakly against divalent Cu and the metal, by 0.3 to 0.5 eV for each Cu atom in our tests against measurement. So it makes the real CuCl, CuBr and CuI unstable, and halides with less Cu too stable.", "A partly filled 5f shell has several states in r²SCAN, and a calculation can end in one that is up to 0.1 eV per atom above the lowest, with another gap and another ranking of the magnetic orders.", "The moments on plutonium are the spins alone, without the orbital moment, which opposes the spin and is usually as large or larger. The real moments on plutonium, and their order, may be quite different, or they may vanish. With five 5f electrons plutonium's real moment is about 1 μB at most, and with six it is zero, so a larger spin here doesn't mean a larger real moment.", "Plutonium has no stable isotope, so this crystal is radioactive.", "With spin–orbit coupling a gap in r²SCAN+rVV10 is usually too narrow, so it needn't be nearer the real one than the gap without.", "r²SCAN+rVV10 can choose the wrong magnetic order, or give one to a crystal that really has none."], "values": {"formation_energy_eV_per_atom": -1.107, "energy_above_hull_meV_per_atom": 41, "cohesive_energy_eV_per_atom": 3.2, "band_gap_eV": 0.68, "gap_is_direct": true, "least_direct_gap_eV": 0.68, "density_g_per_cm3": 5.38, "volume_Å3_per_atom": 30.34, "magnetic_order": "ferrimagnetic", "kind_of_order_is_decided_in_this_method": true, "net_moment_μB_per_formula_unit": 3.0, "formation_energy_with_spin_orbit_eV_per_atom": -1.115, "band_gap_with_spin_orbit_eV": 0.56, "dimensions_of_bonding": 2, "is_polar": false, "nearest_neighbours_Å": {"Cu–Br": 2.46, "Pu–Br": 2.69}, "neighbours": {"Cu": "6 Br (4 at 2.46 and 2 at 2.95 Å) [CuBr₆ octahedron, uneven bonds]", "Pu": "6 Br (2 at 2.69 and 4 at 2.80 Å) [PuBr₆ octahedron, angles 79 to 101°]", "Br1": "1 Pu at 2.69 Å and 1 Cu at 2.95 Å", "Br2": "1 Cu at 2.46 Å and 1 Pu at 2.80 Å"}, "shortest_distances_of_other_pairs_Å": {"Cu–Pu": 3.86}, "lowest_mixture_of_other_formulas": [{"formula": "PuBr4", "space_group": "C2/c", "share_of_atoms": 0.625, "formation_energy_eV_per_atom": -1.583, "structure_is_by_analogy": true}, {"formula": "CuBr2", "space_group": "C2/m", "share_of_atoms": 0.375, "formation_energy_eV_per_atom": -0.422, "structure_is_from": "the Materials Project"}], "energy_above_that_mixture_meV_per_atom": 41}, "structure": {"cell": {"a": 6.832, "b": 11.173, "c": 6.823, "beta": 111.24}, "sites": [["Cu", "2a", 0, 0, 0], ["Pu", "2d", 0, 0.5, 0.5], ["Br", "4i", 0.2665, 0, 0.7431], ["Br", "8j", 0.2142, 0.1594, 0.2249]], "relaxed_in": "r²SCAN+rVV10", "before_relaxation": {"source": "a calculated one from the Alexandria database", "space_group": "C2/m", "cell": {"a": 7.149, "b": 12.694, "c": 7.161, "beta": 115.6}, "sites": [["Cu", "2a", 0, 0, 0], ["Pu", "2d", 0, 0.5, 0.5], ["Br", "4i", 0.2802, 0, 0.7212], ["Br", "8j", 0.2216, 0.1438, 0.2236]]}}, "notes_on_the_results": {"notes": ["Through its 6 Br, Cu shares edges with 2 Pu, and corners with 2 Pu. Through its 6 Br, Pu shares edges with 2 Cu, and corners with 2 Cu.", "The strongest bonds, judged by their lengths, form layers, and the shortest contact between those is Br–Br at 3.81 Å.", "The band gap is direct, at a point near k = (0, 0.58, 0.5). Both edges of the gap belong to the majority spin. The valence bands are as high at a point near k = (0, 0.33, 0.5), to within 0.01 eV. r²SCAN puts the filled 5f levels of plutonium too high and the empty ones too low, so the real gap may be much wider than r²SCAN's, as it was by 1.5 to 2 eV in our tests of three dioxides. Here k is in the reciprocal axes of the conventional cell.", "Spin–orbit coupling changes the gap by at most a third, and on average narrows the direct gaps by under a third of the least one, so the bands are taken not to be inverted by it."]}, "run_times": {"relaxation_and_ground_state": ["The learned potential PET-OMat, first guess at the structure, which DFT may not use (8 atoms): 9 s on 4 vCPUs (AMD EPYC).", "r²SCAN+rVV10 single point, 6 runs (8 atoms, spin-polarised): from 73 s (84 k-points, light settings) to 1.8 min (36 k-points) on 4 vCPUs (Intel Xeon), summing to 9.0 min.", "r²SCAN+rVV10 single point, 17 runs (spin-polarised): from 23 s (8 atoms, 108 k-points, light settings) to 10 min (16 atoms, 90 k-points) on 16 vCPUs, summing to 26 min.", "r²SCAN+rVV10 relaxation, 3 runs (8 atoms, spin-polarised): from 43 s (180 k-points, 2 steps) to 3.8 min (4×4×4 k-mesh, 13 steps) on 16 vCPUs, summing to 5.4 min.", "r²SCAN+rVV10 relaxation, 2 runs (16 atoms, spin-polarised): 8.4 min (48 k-points, 7 steps) and 8.4 min (90 k-points, 2 steps) on 32 vCPUs (Intel Xeon).", "r²SCAN+rVV10 relaxation, with its SCF unconverged, 2 runs (16 atoms, spin-polarised): 2.0 min (48 k-points) and 2.5 min (90 k-points) on 16 vCPUs (AMD EPYC).", "r²SCAN+rVV10 single point with band energies, 3 runs (8 atoms, spin-polarised): from 21 s (60 k-points, bands at 17 k-points) to 82 s (180 k-points, bands at 153 k-points) on 16 vCPUs, summing to 2.4 min.", "r²SCAN+rVV10+SOC single point with band energies, 2 runs (8 atoms, 60 k-points): 82 s (bands at 17 k-points) and 5.8 min (with a search for the band edges over many further k-points) on 16 vCPUs.", "Together these used 22 vCPU-hours."]}}